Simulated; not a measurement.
{"formula": "Mg5Zn6Al", "space_group": "Immm", "property": "orbital make-up of the electronic states", "method": {"name": "r²SCAN, with Löwdin's projections of the states", "program": "our DFT code", "known_error": "In our tests on 61 crystals, our DFT code and VASP agreed within 0.05 eV on a centre and 1 point on a share nine times in ten, but another choice of orbitals often changes a share by 10 to 60% of itself, and typically moves a centre by 0.1 eV, or by 0.3 for an early metal's d and 0.7 for a metal's p."}, "notes": ["Our DFT code projects the states on free atoms' orbitals, made orthogonal by Löwdin's method, and our own script averages over energy, so counts and shares are approximate.", "A shell's centre is the mean energy of the middle 80% of its filled states, over all its element's atoms, and its marks are the means around their 10% and 90% points. Its count includes its share of the bonds, so a formally empty shell has one too.", "In our tests against measurement (in arXiv:1505.05245 and arXiv:2007.11150), r²SCAN put the d states of Zn and Cd 1.6 to 3.2 eV too high.", "Energies are from the Fermi level, and states are counted down to −17 eV. A shell may have gaps between its marks, so its centre is a mean and needn't be a level. Weight in a distant band can pull a mark far out, and the centre too.", "Densities of states are of both spins, and are converged to about 5%, except beside narrow peaks and in dips. Those at the Fermi level are averaged over about 0.1 eV, so beside a steep edge they take in its tail."], "caution": "Some of these results are doubtful; see the notes after them.", "values": {"filled_shells": {"Zn 3d": {"electrons_per_atom": 10.0, "centre_eV": -7.81, "lower_mark_eV": -8.0, "upper_mark_eV": -7.6}, "Al 3p": {"electrons_per_atom": 3.5, "centre_eV": -4.0, "lower_mark_eV": -7.7, "upper_mark_eV": -1.0}}, "states_at_the_fermi_level_per_eV_per_atom": 0.29, "mean_states_per_eV_per_atom_in_ranges_from_the_fermi_level": {"−1.5 to 0 eV": 0.29, "−0.3 to 0 eV": 0.31, "0 to 0.3 eV": 0.29, "0 to 1.5 eV": 0.32}, "shares_at_the_fermi_level_percent": {"Al 3p": 9, "Zn 3d": 1, "the rest": 90}, "states_at_the_fermi_level_per_eV_per_atom_of_its_element": {"Zn 3d": 0.006, "Al 3p": 0.3}}, "structure": {"cell": {"a": 4.63, "b": 6.412, "c": 13.746}, "sites": [["Mg", "2a", 0, 0, 0], ["Mg", "4i", 0, 0, 0.3246], ["Mg", "4j", 0.5, 0, 0.1628], ["Zn", "4h", 0, 0.2249, 0.5], ["Zn", "8l", 0, 0.264, 0.161], ["Al", "2d", 0.5, 0, 0.5]], "relaxed_in": "r²SCAN", "starting_structure": "a calculated one from the Alexandria database"}, "ground_state": {"method": "r²SCAN", "program": "our DFT code", "energy_above_hull_meV_per_atom": 90, "magnetic_order": "none"}, "notes_on_the_results": {"notes": ["Within 1.5 eV of the Fermi level the density of states, per eV and atom and averaged over about 0.1 eV, is highest (0.34) at +0.65 eV. Within 1.5 eV of the Fermi level it is lowest (0.27) at −0.55 eV.", "The rest of the states lies in shells that aren't named, such as most elements' outer s, or in no orbital, as between the atoms. At the Fermi level it is so large that the named shells are a poor description. Most metals' empty p shells aren't projected on, so their neighbours' counts and shares take in part of that weight.", "The remaining notes are on the crystal's structure and ground state.", "The crystal's relaxation began in space group C2/m with 12 atoms in the primitive cell, and ended within 0.03 Å of the higher symmetry of space group Immm."]}, "run_times": {"this_property": ["Our DFT code, r²SCAN single point with density of states (12 atoms, 8×8×8 k-mesh, 15×15×15 k-mesh for the density of states): 75 s on 16 vCPUs (AMD EPYC)."]}}